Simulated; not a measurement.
{"formula": "MnFe2Sn3", "space_group": "Cmmm", "property": "magnetocrystalline anisotropy and orbital moments", "method": {"name": "r²SCAN with spin–orbit coupling, in the projected form, by second variation, summed by tetrahedra, without the spins' canting", "program": "dft", "known_error": "On 20 ferromagnetic metals in our tests, given their measured structures and orders, it had the measured easy direction for 16 and the anisotropy constant within a factor of two for 10, but another order can reverse its sign. r²SCAN has no unique form for spins that can tilt. On 60 random magnets with small cells, in the DFT code but with smearing, older PAW data and coarser k-meshes, the spin–orbit part in its multicollinear form, which we trust less, differed from the projected form's by a median of 21%, and had the other sign for 6."}, "notes": ["The anisotropy field is 2K/M, the magnetic hardness is √(K/μ₀M²), and the bound on the energy product is for a coercivity as large as that field.", "The anisotropy is for 0 K, and includes the dipolar energy. We haven't tested the orbital moments against measurements.", "An element's sites are numbered as they come in the structure.", "The remaining notes are on the crystal's structure and ground state.", "r²SCAN puts the magnetic metals Cr, Fe and Co too low in energy beside many of their compounds, so one that has been made can seem unstable, most of all where that element is among its competing phases. r²SCAN puts grey tin, the reference for Sn, about 0.1 eV per atom too far below white tin, the metal (against the real difference in Mehl et al., arXiv:2010.07168). So a metal's formation energy can be about 0.1 eV too high for each Sn atom, as our fit to measured intermetallics also finds, with a wide scatter. That changes its energy above the hull only where elemental Sn is a competing phase.", "r²SCAN can give a metal moments that are too large, or that the real one lacks, and can choose the wrong order."], "structure": {"cell": {"a": 5.326, "b": 9.321, "c": 4.519}, "sites": [["Mn", "2a", 0, 0, 0], ["Fe", "4e", 0.25, 0.25, 0], ["Sn", "2b", 0.5, 0, 0], ["Sn", "4j", 0, 0.1681, 0.5]], "relaxed_in": "r²SCAN", "starting_structure": "a calculated one from the Open Quantum Materials Database"}, "values": {"anisotropy_constant_MJ_per_m3": 0.28, "anisotropy_energy_meV_per_magnetic_atom": 0.065, "easy_axis": "a", "hard_axis": "c", "direction_is_clear_of_the_k_point_error": true, "anisotropy_field_T": 0.89, "magnetic_hardness_parameter": 0.75, "bound_on_the_energy_product_kJ_per_m3": 125, "spin_magnetisation_T": 0.79, "orbital_moments_μB": {"spins along a": {"Mn": 0.027, "Fe": 0.068, "Sn1": 0.007}, "spins along b": {"Mn": 0.013, "Fe": 0.071, "Sn1": 0.004}}}, "ground_state": {"method": "r²SCAN", "program": "dft", "energy_above_hull_meV_per_atom": 40, "magnetic_order": "ferromagnetic"}, "notes_on_the_results": {"notes": ["Spin–orbit coupling is added to the collinear state by second variation. In r²SCAN the spin moments within atomic spheres are Mn 3.25, Fe 2.56, Sn1 −0.13, Sn2 −0.08 μB. The magnetic atoms are taken to be those of Mn and Fe.", "The easiest direction is a. Spins along b cost 0.065 meV per magnetic atom more, and along c, the hardest, 0.237. The barrier between the first two is K = 0.280 MJ/m³, to within about 0.040 from the k-points and how they are summed.", "In meV per magnetic atom, the energy along b less that along a is made of +0.078 from spin–orbit coupling in second variation with smearing, −0.004 from removing the smearing and −0.009 from the dipolar fields between the atoms (without a sample's shape). Half the change in each element's spin–orbit energy is Mn +0.088, Fe −0.108, Sn +0.094. That splits what two elements cause together equally between them, and would add up to the first part if second order were exact.", "Orbital moments are means over a site's atoms, projected on orthogonalised (Löwdin) atomic orbitals, in second variation, and positive where parallel to the atom's spin.", "The dipolar part is summed over the spin density of the run without spin–orbit coupling. It leaves out each atom's field on itself, taking an atom to be all the points that lie nearest to it.", "In its projected form, r²SCAN sees the spin density only along the direction that is being tested, so a tilt of the spins away from that direction has no exchange field. Symmetry lets the spins cant when they lie along some of these directions. The projected form leaves out the energy of that canting, which can exceed the whole anisotropy, and reverse its sign.", "The finest k-mesh has 10,584 points. The directions' energies are summed on it by tetrahedra, which have no smearing but converge more slowly with the k-mesh. The density, the spin and orbital moments and the elements' shares have a Gaussian smearing of 0.1 eV. The PAW data and the cutoff, of 561 eV, are the defaults of the DFT code."]}, "run_times": {"this_property": ["r²SCAN single point (6 atoms, 392 k-points, spin-polarised): 20 s on 4 vCPUs (Intel Xeon).", "NumPy and SciPy, dipolar sum over the spin density: 3 s on 4 vCPUs (Intel Xeon).", "r²SCAN single point with force-theorem magnetic anisotropy, continued from the converged state, 2 runs (6 atoms, 392 k-points, spin-polarised): 2.7 min (3,136-point k-mesh for the non-self-consistent bands) and 5.3 min (10,584-point k-mesh for the non-self-consistent bands) on 4 vCPUs (Intel Xeon).", "Together these used 34 vCPU-minutes."]}}